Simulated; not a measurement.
{"formula": "Pr6CoBr10", "space_group": "P-1", "property": "orbital make-up of the electronic states", "method": {"name": "r²SCAN+rVV10, with Löwdin's projections of the states", "program": "our DFT code", "known_error": "In our tests on 61 crystals, our DFT code and VASP agreed within 0.05 eV on a centre and 1 point on a share nine times in ten, but another choice of orbitals often changes a share by 10 to 60% of itself, and typically moves a centre by 0.1 eV, or by 0.3 for an early metal's d and 0.7 for a metal's p."}, "notes": ["Our DFT code projects the states on free atoms' orbitals, made orthogonal by Löwdin's method, and our own script averages over energy, so counts and shares are approximate.", "The remaining notes are on the crystal's structure and ground state.", "Pr is calculated as trivalent, with its 4f electrons held in the core, so their moment and levels are left out. Its PAW file is pslibrary's, regenerated with an added f projector that was set by agreement with VASP.", "Without a U, the gap in r²SCAN+rVV10 of a compound with moments on an open d shell can be several times too narrow.", "r²SCAN+rVV10 can choose the wrong magnetic order, or give one to a crystal that really has none."], "values": {"filled_shells": null, "shares_of_the_band_edges_percent": null}, "structure": {"cell": {"a": 7.563, "b": 9.418, "c": 9.277, "alpha": 109.71, "beta": 107.2, "gamma": 97.54}, "sites": [["Pr", "2i", 0.0221, 0.9064, 0.704], ["Pr", "2i", 0.1259, 0.7475, 0.044], ["Pr", "2i", 0.3773, 0.1899, 0.1502], ["Co", "1a", 0, 0, 0], ["Br", "2i", 0.092, 0.8232, 0.3716], ["Br", "2i", 0.1868, 0.6346, 0.7243], ["Br", "2i", 0.2695, 0.4601, 0.0822], ["Br", "2i", 0.377, 0.2802, 0.481], ["Br", "2i", 0.4466, 0.084, 0.8196]], "relaxed_in": "r²SCAN+rVV10", "starting_structure": "a calculated one from the Materials Project"}, "ground_state": {"method": "r²SCAN+rVV10", "program": "our DFT code", "energy_above_hull_meV_per_atom": 0, "magnetic_order_without_4f_moments": "antiferromagnetic"}, "notes_on_the_results": {"notes": ["A run for this analysis departs from the ground state's: a moment differs by 1.34 μB. So one of the two isn't converged, or they are in different states. For that reason its figures, which follow, don't count as the crystal's values. Filled states per atom, of the shells that this analysis covers, with their centre, and in brackets their mean energies around the 10% and the 90% mark: Pr 5d, 2.0 electrons at −2.88 eV (−7.71 to −0.20); Co 3d, 7.8 electrons at −1.84 eV (−2.29 to −1.41); Br 4p, 5.4 electrons at −4.74 eV (−5.77 to −3.82). Energies are from the valence-band top, and states are counted down to −12 eV, or −17 for Pr 5d and Br 4p. A shell may have gaps between its marks, and a little weight in a distant band can pull either one far out. The d shell of Pr is wide enough to take in part of its neighbours' states, so its count can be too high.", "A run for this analysis departs from the ground state's: a moment differs by 1.34 μB. So one of the two isn't converged, or they are in different states. For that reason its figures, which follow, don't count as the crystal's values. States within 0.3 eV of the valence-band top: 77% Pr 5d, 6% Br 4p, 1% Co 3d and 16% in other orbitals. The highest filled state itself is 76% Pr 5d, 8% Br 4p and 17% in other orbitals. The d shell of Pr is wide enough to take in part of its neighbours' states, so its share can be too high. States within 0.3 eV of the conduction-band bottom: 76% Pr 5d, 6% Br 4p, 3% Co 3d and 15% in other orbitals. The lowest empty state itself is 78% Pr 5d, 6% Br 4p, 1% Co 3d and 15% in other orbitals. The analysis covers only Pr 5d, Co 3d and Br 4p, so any other shell, such as the s of Pr and Co, counts among the other orbitals, however large its part.", "The remaining notes are on the crystal's structure and ground state.", "The spins lie 7.6 Å or more apart and hardly couple, so they would be paramagnetic at all but the lowest temperatures."]}, "run_times": {"this_property": ["Our DFT code, r²SCAN+rVV10 single point with density of states, 2 runs (34 atoms, 180-point k-mesh for the density of states, spin-polarised): 12 min (3×3×3 k-mesh) and 25 min (80 k-points) on 16 vCPUs (AMD EPYC)."]}}